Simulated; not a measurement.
{"formula": "Mn3O4", "space_group": "I4_1/amd", "property": "the elastic constants, and the bulk, shear and Young's moduli", "method": {"name": "small strains, starting from the crystal as relaxed in revTPSS", "program": "VASP 6.6.1", "run_in": "revTPSS", "as_run": ["VASP strained the relaxed crystal, in revTPSS."], "in_general": "The cell is strained slightly along each independent direction, its atoms are relaxed, and the elastic constants are read from the stresses, in the ground state's own method and magnetic order. The moduli are Hill's means for a dense polycrystal at 0 K. They say how a perfect crystal gives at first, and nothing of when it yields or breaks. Our DFT code, VASP or ABINIT gives the forces and stresses, and our own scripts fit the constants to them. Outside our DFT code they also relax the atoms, and they correct VASP's stress for its cutoff."}, "notes": ["VASP strained the relaxed crystal, in revTPSS."], "caution": "Some of these results are doubtful; see the notes after them.", "values": {"bulk_modulus_in_GPa": null, "shear_modulus_in_GPa": null, "Young's_modulus_in_GPa": null}, "structure": {"origin_choice": 2, "cell": {"a": 5.744, "c": 9.402}, "sites": [["Mn", "4a", 0, 0.75, 0.125], ["Mn", "8d", 0, 0, 0.5], ["O", "16h", 0, 0.0251, 0.2572]], "relaxed_in": "revTPSS", "starting_structure": "a measured one from the Crystallography Open Database"}, "notes_on_the_results": {"notes": ["Stiffness: no reliable result. A strained cell lies 0.8 meV per atom lower than it would if its stress were linear in the strain, so the stresses give no reliable elastic constants. That can happen where a strain lets an open shell's orbitals or spins settle into another state, or where the crystal is near an instability.", "A linear fit to the stresses all the same gives, in GPa, C₁₁ = 240, C₁₂ = 92.0, C₁₃ = 105, C₃₃ = 159, C₄₄ = 38.8, C₆₆ = 20.8 (atoms relaxed under strains of about 1%, x along a and y in the plane of a and b, averaged over magnetic domains). Hill's mean of those gives a bulk modulus of 136 GPa and a shear modulus of 39.0 GPa. These numbers may be far off, and don't count as results."]}, "run_times": {"this_calculation": ["The learned potential PET-OMat, finite-difference Hessian to precondition DFT's relaxation, 7 runs (14 atoms): 12 to 14 s each on 4 vCPUs (AMD EPYC), summing to 89 s.", "VASP, revTPSS relaxation in a fixed cell for the elastic constants, 7 runs (14 atoms, 7×7×7 k-mesh, spin-polarised): from 19 min (4 steps) to 80 min (14 steps) on 32 vCPUs, summing to 4.2 h.", "Together these used 134 vCPU-hours."]}}